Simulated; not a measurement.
{"material": "Ti₃SiC₂ on InAs(001)", "family": "semiconductors under one contact", "design": {"semiconductor": "InAs", "face": "(001)", "contact": "Ti3SiC2"}, "name": "Ti₃SiC₂ on InAs(001)", "semiconductor": "InAs", "semiconductor_face": "(001)", "contact": "Ti3SiC2", "contact_structure": "MAX phase", "contact_space_group": "P6_3/mmc", "spin": "none, so any magnetic order is left out", "terminating_element": null, "segregated_element": null, "method": "Periodic cells of alternating semiconductor and contact, each with two interfaces and its own orientation of the contact, which takes the strain. The learned potential PET-MAD chose each cell's endings and arrangement. Our DFT code then relaxed all but the semiconductor's middle in r²SCAN (PAW, 480 eV). A barrier joins r²SCAN's Fermi level to the bulk's HSE06 band edges through the electrostatic potential in that middle, with spin–orbit coupling in the valence edge. It and the interface energy are means of the cell's two interfaces. The interface energy is against the bulk semiconductor and the strained contact, whose strain energy is the learned potential's, at the chemical potentials given, which are in the middle of any range that is left free, and against the pure element for any added atoms. That with no reservoir has each cell at the potentials that favour it least, of those that the two crystals allow. A relaxation has settled once its forces are under 0.12 eV/Å and the next step promises under 0.03 eV, or once they are under 0.35 eV/Å and two steps have gained under 0.03 eV.", "check_against_measurements": {"summary": "The calculated electron barriers were compared with 84 published values, for cleanly laid metals and a few silicides on 16 semiconductors, and their difference between two semiconductors under one contact was 0.42 eV off (root mean square), or 0.38 eV without two partly finished cases. Diamond, SiC, GaN and ZnO were then set aside, as their barriers had been 0.6 to 1.2 eV off in separate checks of changing the contact, and on the other eleven it was 0.30 eV off, against 0.58 eV for predicting none, with barriers that were 0.16 eV too low on average, and nearly 0.4 eV on ZnS, ZnTe and CdTe. The difference between two contacts on one III–V crystal was worse than predicting none, and so was that between two nitrides or other such compounds on Si or Ge. On Ge, counting a later comparison, six of the seven contacts that were calculated under 0.35 eV measure 0.49 to 0.60. The ordered alloys, InAs, GaSb, AlSb, AlP, BP, BAs, BeTe, CdSe, the polar faces of CdS, compound contacts on any of these but Si and Ge, hole barriers, interface energies and the effect of changing the face are unchecked.", "properties": {"electron barrier": {"bar": "missed, with an error in a change of 0.42 eV, against a bar of 0.40 and 1.50 for predicting no change, once two partly finished cases are counted", "least_change_taken_as_resolved": "0.45 eV"}}, "failed": {"a barrier's change between two contacts on one III–V crystal": "an error in a change of 0.22 eV, against a bar of 0.40 and 0.17 for predicting no change", "a barrier's change between two nitrides or other such compounds on Si or Ge": "an error in a change of 0.36 eV, against a bar of 0.40 and 0.26 for predicting no change"}}, "notes": ["arsenic's chemical potential is against its layers as r²SCAN relaxed them, which lie much further apart than in grey arsenic", "every interface is clean and at 0 K; the search lets the outer 3 to 4 Å of each crystal mix, which for a reactive metal can take up most or all of the contact, as that may be only 11 Å thick", "the search is short and can miss the lowest arrangement, and the barriers have no image lowering or band bending", "the k-mesh is shifted to leave out the zone's centre, so states at a band's very edge aren't sampled; a negative barrier means that the Fermi level lies in the band, and its size is rough", "VASP supplied the band edges' small steps from the k-mesh to the true extrema, and the spin–orbit shift"], "caution": "Some of these results are doubtful; see the notes after them.", "electron_barrier_eV": -0.52, "hole_barrier_eV": 0.77, "hse06_band_gap_eV": 0.25, "interface_energy_J_per_m2": -0.77, "interface_energy_with_no_reservoir_J_per_m2": 1.55, "values_are": "means over the cells", "cells_without_a_result": 0, "barrier_standard_error_eV": 0.11, "barrier_standard_error_is": "from these cells' scatter", "chemical_potentials_against_the_elements_eV": {"In": -0.39, "As": -0.39, "Ti": -0.65, "Si": -1.95, "C": -0.97}, "cells": [{"contact_face": "(0001)", "contact_strains_percent": [-0.4, -4.2], "area_angstrom2": 93.3, "formula": "C48As47In40Si12Ti74", "electron_barrier_eV": -0.41, "hole_barrier_eV": 0.66, "interface_energy_J_per_m2": -0.82, "rough_electron_barriers_at_the_semiconductors_upper_and_lower_faces_from_the_field_in_its_middle_eV": [-0.55, -0.26], "k_mesh": [4, 2, 1], "largest_force_eV_per_angstrom": 0.082, "relaxation_settled": true, "thickest_mixed_layer_angstrom": 0.7, "contact_atoms": 134, "contact_atoms_over_3.6_angstrom_from_the_semiconductors": 89, "structure_from_the_learned_potential": {"lattice_angstrom": [[4.319, 4.319, 0.0], [-12.957, 8.638, 0.0], [-1.101, -0.876, 42.22]], "species": ["Ti", "Ti", "Ti", "Ti", "Ti", "Ti", "Ti", "Ti", "Ti", "Ti", "Ti", "Ti", "C", "C", "C", "C", "C", "C", "C", "C", "C", "C", "C", "C", "Ti", "Ti", "Ti", "Ti", "Ti", "Ti", "Ti", "Ti", "Ti", "Ti", "Ti", "Ti", "As", "As", "As", "As", "As", "As", "In", "Ti", "In", "In", "In", "In", "As", "As", "As", "As", "As", "In", "In", "In", "In", "In", "As", "As", "As", "As", "As", "In", "In", "In", "In", "In", "As", "As", "As", "As", "As", "In", "In", "In", "In", "In", "As", "As", "As", "As", "As", "In", "In", "In", "In", "In", "As", "As", "As", "As", "As", "In", "In", "In", "In", "In", "As", "As", "As", "As", "As", "In", "In", "In", "In", "In", "As", "As", "As", "As", "As", "In", "In", "In", "In", "Ti", "In", "As", "As", "As", "As", "As", "As", "Ti", "Ti", "Ti", "Ti", "Ti", "Ti", "Ti", "Ti", "Ti", "Ti", "Ti", "Ti", "C", "C", "C", "C", "C", "C", "C", "C", "C", "C", "C", "C", "Ti", "Ti", "Ti", "Ti", "Ti", "Ti", "Ti", "Ti", "Ti", "Ti", "Ti", "Ti", "C", "C", "C", "C", "C", "C", "C", "C", "C", "C", "C", "C", "Ti", "Ti", "Ti", "Ti", "Ti", "Ti", "Ti", "Ti", "Ti", "Ti", "Ti", "Ti", "Si", "Si", "Si", "Si", "Si", "Si", "Si", "Si", "Si", "Si", "Si", "Si", "Ti", "Ti", "Ti", "Ti", "Ti", "Ti", "Ti", "Ti", "Ti", "Ti", "Ti", "Ti", "C", "C", "C", "C", "C", "C", "C", "C", "C", "C", "C", "C"], "cartesian_positions_angstrom": [[-6.047, 7.667, -17.295], [-8.204, 5.512, -17.296], [-3.146, 6.951, -17.285], [-5.318, 4.784, -17.284], [-2.438, 4.073, -17.265], [-8.927, 8.382, -17.284], [-6.771, 10.535, -17.284], [-11.801, 9.11, -17.265], [-9.66, 11.259, -17.266], [-1.734, 1.186, -17.249], [-0.28, 6.226, -17.25], [0.439, 3.351, -17.239], [-3.629, 5.296, -16.01], [-7.981, 11.732, -15.992], [-4.349, 8.176, -15.98], [-7.242, 8.848, -15.981], [-6.537, 5.972, -15.979], [-0.024, 1.67, -15.938], [-9.419, 6.703, -15.966], [-2.949, 2.392, -15.938], [-10.133, 9.582, -15.947], [-1.47, 7.427, -15.944], [-0.77, 4.559, -15.914], [2.099, 3.816, -15.897], [-4.857, 6.503, -14.938], [-1.258, 2.861, -14.866], [3.79, 4.288, -14.879], [-8.451, 10.036, -14.87], [-10.614, 7.904, -14.87], [-2.701, 8.652, -14.869], [-5.562, 9.35, -14.848], [-4.111, 3.662, -14.826], [-7.746, 7.184, -14.842], [-1.965, 5.777, -14.785], [0.877, 5.054, -14.774], [1.633, 2.175, -14.762], [-9.075, 8.44, -12.924], [-3.901, 9.626, -12.866], [-3.871, 5.651, -12.837], [-0.237, 6.513, -12.795], [0.118, 3.114, -12.744], [-9.046, 11.439, -12.757], [2.567, 5.187, -12.348], [-2.489, 3.682, -12.262], [-6.273, 7.234, -12.303], [-6.428, 10.779, -11.859], [1.969, 2.048, -11.012], [-2.122, 6.532, -10.839], [-6.449, 8.695, -10.113], [-6.453, 4.642, -10.033], [-10.876, 8.386, -9.894], [2.175, 4.387, -9.832], [-2.191, 4.114, -9.794], [-4.276, 8.677, -8.505], [-8.606, 8.567, -8.51], [-4.448, 4.354, -8.347], [-0.01, 4.346, -8.333], [-8.634, 12.895, -8.3], [0.017, 2.149, -6.866], [-8.637, 6.468, -6.904], [-8.642, 10.696, -6.887], [-0.006, 6.503, -6.846], [-4.322, 6.547, -6.893], [-6.478, 10.797, -5.344], [-2.16, 6.478, -5.344], [-6.478, 6.478, -5.344], [2.16, 2.16, -5.344], [-2.16, 2.16, -5.344], [-10.797, 8.638, -3.818], [-6.478, 4.319, -3.818], [-6.478, 8.638, -3.818], [2.16, 4.319, -3.818], [-2.16, 4.319, -3.818], [-4.319, 8.638, -2.29], [0.0, 4.319, -2.29], [-4.319, 4.319, -2.29], [-8.638, 8.638, -2.29], [0.0, 0.0, -2.29], [-8.638, 6.478, -0.764], [0.0, 6.478, -0.764], [-4.319, 6.478, -0.764], [-8.638, 10.797, -0.764], [0.0, 2.16, -0.764], [-2.16, 6.478, 0.764], [2.16, 2.16, 0.764], [-2.16, 2.16, 0.764], [-6.478, 6.478, 0.764], [-6.478, 10.797, 0.764], [-6.478, 4.319, 2.29], [2.16, 4.319, 2.29], [-2.16, 4.319, 2.29], [-6.478, 8.638, 2.29], [-10.797, 8.638, 2.29], [0.0, 4.319, 3.818], [-8.638, 8.638, 3.818], [0.0, 0.0, 3.818], [-4.319, 4.319, 3.818], [-4.319, 8.638, 3.818], [0.0, 6.478, 5.344], [-8.638, 10.797, 5.344], [0.0, 2.16, 5.344], [-4.319, 6.478, 5.344], [-8.638, 6.478, 5.344], [2.162, 2.094, 6.901], [-6.497, 6.642, 6.898], [-6.474, 10.712, 6.862], [-2.16, 2.008, 6.791], [-2.187, 6.608, 6.827], [-6.022, 8.702, 8.437], [-2.157, 4.292, 8.115], [2.351, 4.264, 8.467], [-10.772, 8.588, 8.51], [-2.106, 8.691, 8.469], [-8.35, 8.861, 9.509], [-0.086, 4.231, 9.554], [-4.125, 4.113, 9.747], [-2.915, 8.658, 10.953], [2.485, 4.643, 10.97], [-11.443, 8.682, 11.067], [-9.193, 10.996, 11.424], [0.341, 6.211, 11.376], [-0.446, 2.34, 11.454], [-5.478, 9.418, 11.637], [-7.69, 7.296, 11.634], [-4.153, 6.028, 11.547], [-0.129, 4.149, 13.431], [-9.517, 9.196, 13.514], [-6.01, 5.665, 13.45], [-2.303, 1.969, 13.458], [-7.394, 11.326, 13.551], [-3.098, 4.892, 13.53], [0.54, 1.248, 13.58], [-3.868, 7.794, 13.494], [-0.921, 7.042, 13.491], [2.727, 3.417, 13.587], [-8.883, 6.36, 13.692], [-6.712, 8.53, 13.67], [-4.768, 4.405, 14.57], [-1.828, 3.663, 14.558], [1.018, 2.948, 14.62], [-11.207, 8.695, 14.669], [-5.49, 7.278, 14.647], [-2.6, 6.556, 14.584], [0.301, 5.84, 14.6], [-7.641, 5.123, 14.647], [-1.131, 0.794, 14.66], [-9.053, 10.859, 14.711], [-8.372, 8.021, 14.791], [-6.216, 10.174, 14.798], [-3.538, 3.188, 15.907], [-1.375, 5.347, 15.903], [-2.106, 8.229, 15.919], [-10.744, 10.387, 15.97], [-0.665, 2.484, 15.936], [-8.578, 12.553, 15.982], [1.491, 4.64, 15.939], [-7.146, 6.787, 16.0], [-4.271, 6.068, 15.933], [-10.044, 7.531, 16.026], [-4.986, 8.946, 16.005], [-7.88, 9.68, 16.036], [-2.346, 1.996, 17.237], [0.53, 1.281, 17.275], [-0.184, 4.157, 17.237], [2.689, 3.438, 17.273], [-7.392, 11.357, 17.331], [-8.822, 6.304, 17.318], [-5.933, 5.576, 17.258], [-9.554, 9.198, 17.327], [-6.66, 8.462, 17.321], [-3.773, 7.736, 17.258], [-0.895, 7.024, 17.223], [-3.058, 4.865, 17.226], [-1.15, 0.799, 18.387], [-11.232, 8.72, 18.438], [1.011, 2.96, 18.388], [-9.074, 10.879, 18.433], [-6.176, 10.14, 18.446], [-7.601, 5.086, 18.401], [-4.724, 4.371, 18.366], [-8.337, 7.98, 18.443], [-5.441, 7.245, 18.406], [-2.562, 6.531, 18.363], [0.302, 5.828, 18.371], [-1.857, 3.668, 18.366], [1.517, 4.608, 20.456], [-8.605, 12.554, 20.47], [-0.648, 2.45, 20.456], [-10.754, 10.402, 20.471], [-7.863, 9.656, 20.472], [-4.924, 8.898, 20.459], [-2.054, 8.174, 20.444], [-10.007, 7.494, 20.473], [-7.1, 6.732, 20.458], [-4.204, 6.016, 20.444], [-1.354, 5.316, 20.445], [-3.507, 3.158, 20.445], [-1.146, 0.788, 22.532], [-11.227, 8.706, 22.511], [1.014, 2.948, 22.531], [-9.068, 10.867, 22.517], [-6.178, 10.138, 22.497], [-7.605, 5.095, 22.502], [-4.725, 4.375, 22.506], [-8.338, 7.98, 22.499], [-5.447, 7.253, 22.497], [-2.565, 6.535, 22.512], [0.307, 5.819, 22.518], [-1.852, 3.658, 22.521], [-2.343, 1.987, 23.659], [0.528, 1.27, 23.653], [-0.185, 4.149, 23.66], [2.687, 3.429, 23.655], [-7.386, 11.342, 23.632], [-8.821, 6.304, 23.623], [-5.931, 5.582, 23.627], [-9.55, 9.183, 23.632], [-6.66, 8.46, 23.622], [-3.775, 7.744, 23.627], [-0.894, 7.022, 23.642], [-3.053, 4.864, 23.642]]}, "structure_relaxed_in_r2scan": {"lattice_angstrom": [[4.319, 4.319, 0.0], [-12.957, 8.638, 0.0], [-1.162, -1.046, 42.22]], "species": ["Ti", "Ti", "Ti", "Ti", "Ti", "Ti", "Ti", "Ti", "Ti", "Ti", "Ti", "Ti", "C", "C", "C", "C", "C", "C", "C", "C", "C", "C", "C", "C", "Ti", "Ti", "Ti", "Ti", "Ti", "Ti", "Ti", "Ti", "Ti", "Ti", "Ti", "Ti", "As", "As", "As", "As", "As", "As", "In", "Ti", "In", "In", "In", "In", "As", "As", "As", "As", "As", "In", "In", "In", "In", "In", "As", "As", "As", "As", "As", "In", "In", "In", "In", "In", "As", "As", "As", "As", "As", "In", "In", "In", "In", "In", "As", "As", "As", "As", "As", "In", "In", "In", "In", "In", "As", "As", "As", "As", "As", "In", "In", "In", "In", "In", "As", "As", "As", "As", "As", "In", "In", "In", "In", "In", "As", "As", "As", "As", "As", "In", "In", "In", "In", "Ti", "In", "As", "As", "As", "As", "As", "As", "Ti", "Ti", "Ti", "Ti", "Ti", "Ti", "Ti", "Ti", "Ti", "Ti", "Ti", "Ti", "C", "C", "C", "C", "C", "C", "C", "C", "C", "C", "C", "C", "Ti", "Ti", "Ti", "Ti", "Ti", "Ti", "Ti", "Ti", "Ti", "Ti", "Ti", "Ti", "C", "C", "C", "C", "C", "C", "C", "C", "C", "C", "C", "C", "Ti", "Ti", "Ti", "Ti", "Ti", "Ti", "Ti", "Ti", "Ti", "Ti", "Ti", "Ti", "Si", "Si", "Si", "Si", "Si", "Si", "Si", "Si", "Si", "Si", "Si", "Si", "Ti", "Ti", "Ti", "Ti", "Ti", "Ti", "Ti", "Ti", "Ti", "Ti", "Ti", "Ti", "C", "C", "C", "C", "C", "C", "C", "C", "C", "C", "C", "C"], "cartesian_positions_angstrom": [[-6.051, 7.748, -17.284], [-8.202, 5.589, -17.286], [-3.147, 7.029, -17.279], [-5.315, 4.871, -17.282], [-2.441, 4.156, -17.262], [-8.926, 8.465, -17.255], [-6.77, 10.619, -17.263], [-11.797, 9.19, -17.247], [-9.649, 11.338, -17.244], [-1.728, 1.269, -17.252], [-0.278, 6.312, -17.252], [0.44, 3.433, -17.236], [-3.638, 5.384, -15.995], [-7.978, 11.824, -15.954], [-4.349, 8.251, -15.976], [-7.246, 8.925, -15.95], [-6.523, 6.05, -15.967], [-0.025, 1.763, -15.931], [-9.415, 6.78, -15.945], [-2.939, 2.472, -15.949], [-10.12, 9.662, -15.932], [-1.469, 7.503, -15.958], [-0.763, 4.642, -15.924], [2.108, 3.9, -15.89], [-4.859, 6.594, -14.911], [-1.261, 2.947, -14.875], [3.795, 4.39, -14.86], [-8.438, 10.136, -14.832], [-10.606, 7.986, -14.848], [-2.695, 8.721, -14.871], [-5.57, 9.435, -14.85], [-4.112, 3.731, -14.852], [-7.739, 7.249, -14.846], [-1.958, 5.849, -14.809], [0.88, 5.142, -14.795], [1.642, 2.24, -14.776], [-9.029, 8.498, -12.921], [-3.93, 9.517, -12.861], [-3.856, 5.678, -12.857], [-0.267, 6.618, -12.819], [0.131, 3.214, -12.76], [-9.087, 11.587, -12.773], [2.412, 5.231, -12.305], [-2.462, 3.722, -12.291], [-6.328, 7.214, -12.285], [-6.474, 10.696, -12.077], [1.995, 2.046, -11.049], [-2.101, 6.544, -10.831], [-6.456, 8.748, -10.113], [-6.453, 4.657, -10.009], [-10.865, 8.332, -9.99], [2.18, 4.361, -9.787], [-2.173, 4.11, -9.786], [-4.291, 8.698, -8.497], [-8.623, 8.579, -8.542], [-4.431, 4.367, -8.348], [-0.007, 4.347, -8.318], [-8.572, 12.886, -8.324], [0.016, 2.141, -6.855], [-8.642, 6.491, -6.891], [-8.646, 10.694, -6.878], [-0.006, 6.514, -6.833], [-4.319, 6.558, -6.88], [-6.478, 10.797, -5.344], [-2.16, 6.478, -5.344], [-6.478, 6.478, -5.344], [2.16, 2.16, -5.344], [-2.16, 2.16, -5.344], [-10.797, 8.638, -3.818], [-6.478, 4.319, -3.818], [-6.478, 8.638, -3.818], [2.16, 4.319, -3.818], [-2.16, 4.319, -3.818], [-4.319, 8.638, -2.29], [0.0, 4.319, -2.29], [-4.319, 4.319, -2.29], [-8.638, 8.638, -2.29], [0.0, 0.0, -2.29], [-8.638, 6.478, -0.764], [0.0, 6.478, -0.764], [-4.319, 6.478, -0.764], [-8.638, 10.797, -0.764], [0.0, 2.16, -0.764], [-2.16, 6.478, 0.764], [2.16, 2.16, 0.764], [-2.16, 2.16, 0.764], [-6.478, 6.478, 0.764], [-6.478, 10.797, 0.764], [-6.478, 4.319, 2.29], [2.16, 4.319, 2.29], [-2.16, 4.319, 2.29], [-6.478, 8.638, 2.29], [-10.797, 8.638, 2.29], [0.0, 4.319, 3.818], [-8.638, 8.638, 3.818], [0.0, 0.0, 3.818], [-4.319, 4.319, 3.818], [-4.319, 8.638, 3.818], [0.0, 6.478, 5.344], [-8.638, 10.797, 5.344], [0.0, 2.16, 5.344], [-4.319, 6.478, 5.344], [-8.638, 6.478, 5.344], [2.155, 2.15, 6.903], [-6.491, 6.636, 6.93], [-6.471, 10.733, 6.877], [-2.161, 1.984, 6.814], [-2.174, 6.606, 6.85], [-6.017, 8.719, 8.473], [-2.091, 4.281, 8.113], [2.439, 4.275, 8.483], [-10.836, 8.639, 8.479], [-2.084, 8.647, 8.525], [-8.406, 8.872, 9.403], [-0.04, 4.132, 9.592], [-4.055, 4.066, 9.746], [-2.768, 8.343, 11.073], [2.351, 4.667, 11.024], [-11.444, 8.777, 11.094], [-9.198, 11.08, 11.458], [0.277, 6.193, 11.441], [-0.533, 2.314, 11.521], [-5.352, 9.17, 11.678], [-8.284, 7.623, 11.717], [-4.446, 5.914, 11.574], [-0.209, 4.08, 13.504], [-9.574, 9.104, 13.571], [-6.04, 5.534, 13.571], [-2.372, 1.892, 13.504], [-7.465, 11.241, 13.595], [-3.138, 4.807, 13.546], [0.465, 1.159, 13.609], [-3.916, 7.688, 13.559], [-0.978, 6.952, 13.558], [2.651, 3.344, 13.624], [-8.923, 6.236, 13.709], [-6.763, 8.412, 13.668], [-4.804, 4.315, 14.628], [-1.899, 3.584, 14.61], [0.953, 2.854, 14.648], [-11.276, 8.6, 14.682], [-5.542, 7.18, 14.692], [-2.656, 6.456, 14.634], [0.236, 5.758, 14.653], [-7.699, 5.014, 14.705], [-1.194, 0.699, 14.69], [-9.112, 10.779, 14.731], [-8.428, 7.922, 14.796], [-6.267, 10.074, 14.771], [-3.591, 3.101, 15.957], [-1.439, 5.26, 15.955], [-2.167, 8.132, 15.984], [-10.804, 10.298, 16.005], [-0.727, 2.39, 15.97], [-8.643, 12.46, 16.022], [1.434, 4.553, 15.98], [-7.209, 6.697, 16.028], [-4.323, 5.977, 15.985], [-10.097, 7.433, 16.038], [-5.049, 8.851, 16.032], [-7.936, 9.583, 16.043], [-2.404, 1.908, 17.25], [0.47, 1.188, 17.28], [-0.244, 4.065, 17.252], [2.63, 3.349, 17.279], [-7.452, 11.263, 17.321], [-8.884, 6.215, 17.322], [-5.996, 5.49, 17.279], [-9.61, 9.104, 17.32], [-6.725, 8.374, 17.32], [-3.837, 7.647, 17.273], [-0.955, 6.936, 17.249], [-3.116, 4.774, 17.248], [-1.208, 0.711, 18.407], [-11.292, 8.626, 18.438], [0.952, 2.868, 18.397], [-9.132, 10.786, 18.443], [-6.243, 10.052, 18.44], [-7.666, 4.998, 18.414], [-4.786, 4.283, 18.4], [-8.403, 7.894, 18.439], [-5.505, 7.159, 18.42], [-2.626, 6.445, 18.396], [0.242, 5.738, 18.395], [-1.919, 3.575, 18.39], [1.444, 4.528, 20.478], [-8.649, 12.475, 20.488], [-0.691, 2.364, 20.48], [-10.821, 10.307, 20.486], [-7.924, 9.579, 20.494], [-5.002, 8.829, 20.482], [-2.131, 8.097, 20.468], [-10.084, 7.42, 20.495], [-7.177, 6.672, 20.485], [-4.27, 5.946, 20.47], [-1.434, 5.236, 20.467], [-3.571, 3.093, 20.469], [-1.2, 0.695, 22.556], [-11.286, 8.619, 22.551], [0.957, 2.854, 22.56], [-9.128, 10.775, 22.551], [-6.241, 10.054, 22.543], [-7.674, 5.012, 22.525], [-4.792, 4.291, 22.523], [-8.402, 7.893, 22.545], [-5.514, 7.17, 22.523], [-2.631, 6.451, 22.532], [0.243, 5.731, 22.546], [-1.913, 3.572, 22.551], [-2.403, 1.9, 23.685], [0.471, 1.181, 23.697], [-0.241, 4.06, 23.691], [2.633, 3.343, 23.692], [-7.449, 11.256, 23.679], [-8.885, 6.216, 23.665], [-5.995, 5.499, 23.656], [-9.609, 9.101, 23.683], [-6.724, 8.376, 23.665], [-3.838, 7.659, 23.659], [-0.956, 6.938, 23.674], [-3.117, 4.779, 23.672]]}}, {"contact_face": "(0001)", "contact_strains_percent": [3.3, -5.0], "area_angstrom2": 111.9, "formula": "C56As49In44Si14Ti85", "electron_barrier_eV": -0.63, "hole_barrier_eV": 0.88, "interface_energy_J_per_m2": -0.71, "k_mesh": [4, 2, 1], "largest_force_eV_per_angstrom": 0.073, "relaxation_settled": true, "thickest_mixed_layer_angstrom": 0.5, "contact_atoms": 155, "contact_atoms_over_3.6_angstrom_from_the_semiconductors": 101, "structure_from_the_learned_potential": {"lattice_angstrom": [[4.319, 4.319, 0.0], [-12.957, 12.957, 0.0], [-0.977, -2.414, 39.096]], "species": ["Ti", "Ti", "Ti", "Ti", "Ti", "Ti", "Ti", "Ti", "Ti", "Ti", "Ti", "Ti", "Ti", "Ti", "C", "C", "C", "C", "C", "C", "C", "C", "C", "C", "C", "C", "C", "C", "Ti", "Ti", "Ti", "Ti", "Ti", "Ti", "Ti", "Ti", "Ti", "Ti", "Ti", "Ti", "Ti", "Ti", "As", "As", "As", "As", "As", "As", "As", "In", "In", "In", "In", "In", "In", "In", "As", "As", "As", "As", "As", "As", "In", "In", "In", "In", "In", "In", "As", "As", "As", "As", "As", "As", "In", "In", "In", "In", "In", "In", "As", "As", "As", "As", "As", "As", "In", "In", "In", "In", "In", "In", "As", "As", "As", "As", "As", "As", "In", "In", "In", "In", "In", "In", "As", "As", "As", "As", "As", "As", "In", "In", "In", "In", "In", "In", "As", "As", "As", "As", "As", "As", "In", "In", "In", "Ti", "In", "In", "In", "In", "As", "As", "As", "As", "As", "As", "Ti", "Ti", "Ti", "Ti", "Ti", "Ti", "Ti", "Ti", "Ti", "Ti", "Ti", "Ti", "Ti", "Ti", "C", "C", "C", "C", "C", "C", "C", "C", "C", "C", "C", "C", "C", "C", "Ti", "Ti", "Ti", "Ti", "Ti", "Ti", "Ti", "Ti", "Ti", "Ti", "Ti", "Ti", "Ti", "Ti", "C", "C", "C", "C", "C", "C", "C", "C", "C", "C", "C", "C", "C", "C", "Ti", "Ti", "Ti", "Ti", "Ti", "Ti", "Ti", "Ti", "Ti", "Ti", "Ti", "Ti", "Ti", "Ti", "Si", "Si", "Si", "Si", "Si", "Si", "Si", "Si", "Si", "Si", "Si", "Si", "Si", "Si", "Ti", "Ti", "Ti", "Ti", "Ti", "Ti", "Ti", "Ti", "Ti", "Ti", "Ti", "Ti", "Ti", "Ti", "C", "C", "C", "C", "C", "C", "C", "C", "C", "C", "C", "C", "C", "C"], "cartesian_positions_angstrom": [[-3.8, 4.498, -14.501], [-1.628, 6.68, -14.487], [-1.012, 3.588, -14.458], [-2.259, 9.744, -14.461], [-4.412, 7.605, -14.459], [1.14, 5.754, -14.456], [-0.412, 0.518, -14.422], [-5.653, 13.767, -14.391], [-7.188, 8.505, -14.418], [1.742, 2.67, -14.417], [-5.026, 10.663, -14.409], [-7.82, 11.605, -14.382], [-10.579, 12.533, -14.38], [-8.424, 14.692, -14.38], [-3.293, 6.272, -13.223], [-2.68, 3.175, -13.203], [2.238, 4.419, -13.151], [-1.121, 8.386, -13.18], [-7.299, 13.347, -13.101], [-0.496, 5.363, -13.148], [-6.053, 7.166, -13.129], [-4.51, 12.395, -13.084], [-6.697, 10.224, -13.087], [-3.883, 9.329, -13.115], [-7.93, 16.454, -13.076], [-10.076, 14.285, -13.041], [0.085, 2.294, -13.055], [-9.458, 11.217, -12.997], [-2.188, 4.955, -12.18], [-4.945, 5.804, -12.14], [-6.176, 11.96, -12.051], [-11.752, 13.855, -12.052], [-9.627, 16.076, -12.049], [-8.34, 9.76, -12.011], [-2.769, 7.954, -12.048], [-0.017, 7.097, -12.047], [-1.616, 1.886, -12.027], [-5.544, 8.884, -12.017], [0.582, 4.029, -12.007], [-6.801, 15.101, -11.953], [-3.353, 11.042, -11.988], [-8.936, 12.952, -11.926], [-7.179, 8.594, -10.031], [-10.812, 12.686, -10.01], [-1.597, 6.364, -10.037], [2.32, 4.382, -10.02], [-6.617, 13.316, -9.98], [-1.941, 9.416, -10.008], [-1.868, 3.651, -9.983], [-4.359, 7.23, -9.584], [-4.778, 10.322, -9.574], [-4.204, 4.033, -8.411], [-12.896, 12.929, -8.361], [-8.739, 13.095, -8.425], [0.226, 4.187, -8.355], [-4.642, 13.231, -8.098], [-8.645, 11.061, -6.793], [-8.655, 15.145, -6.851], [-4.286, 6.373, -7.017], [-4.418, 10.852, -6.979], [0.041, 2.084, -6.85], [0.035, 6.306, -6.821], [-2.16, 10.797, -5.344], [-6.478, 10.797, -5.344], [2.16, 6.478, -5.344], [-2.16, 6.478, -5.344], [-10.797, 10.797, -5.344], [2.16, 2.16, -5.344], [-6.478, 8.638, -3.818], [-6.478, 12.957, -3.818], [-2.16, 4.319, -3.818], [-2.16, 8.638, -3.818], [-10.797, 12.957, -3.818], [2.16, 4.319, -3.818], [0.0, 8.638, -2.29], [-4.319, 8.638, -2.29], [-8.638, 17.276, -2.29], [0.0, 4.319, -2.29], [-4.319, 12.957, -2.29], [-8.638, 12.957, -2.29], [-4.319, 6.478, -0.764], [-4.319, 10.797, -0.764], [0.0, 2.16, -0.764], [0.0, 6.478, -0.764], [-8.638, 10.797, -0.764], [-8.638, 15.116, -0.764], [2.16, 6.478, 0.764], [-2.16, 6.478, 0.764], [-10.797, 10.797, 0.764], [2.16, 2.16, 0.764], [-2.16, 10.797, 0.764], [-6.478, 10.797, 0.764], [-2.16, 4.319, 2.29], [-2.16, 8.638, 2.29], [-10.797, 12.957, 2.29], [2.16, 4.319, 2.29], [-6.478, 8.638, 2.29], [-6.478, 12.957, 2.29], [-8.638, 17.276, 3.818], [0.0, 4.319, 3.818], [-4.319, 12.957, 3.818], [-8.638, 12.957, 3.818], [0.0, 8.638, 3.818], [-4.319, 8.638, 3.818], [0.0, 2.16, 5.344], [0.0, 6.478, 5.344], [-8.638, 10.797, 5.344], [-8.638, 15.116, 5.344], [-4.319, 6.478, 5.344], [-4.319, 10.797, 5.344], [-10.804, 10.743, 6.835], [2.152, 2.175, 6.944], [-2.149, 10.681, 6.866], [-6.459, 10.716, 6.832], [2.153, 6.584, 6.833], [-2.185, 6.68, 6.843], [-6.214, 12.899, 8.357], [-2.497, 4.432, 8.334], [-1.728, 8.656, 8.497], [-6.587, 8.586, 8.376], [-11.04, 12.831, 8.424], [2.313, 4.474, 8.414], [-8.601, 12.67, 9.328], [-0.129, 4.679, 9.309], [-4.118, 8.632, 9.368], [-6.796, 8.256, 10.862], [-3.12, 4.353, 10.899], [-5.773, 12.975, 10.964], [2.829, 4.903, 10.984], [-11.531, 12.387, 11.016], [-8.088, 10.608, 11.251], [-0.568, 6.541, 11.296], [-3.986, 10.594, 11.326], [-4.697, 6.824, 11.365], [-9.045, 14.303, 11.395], [0.184, 3.02, 11.397], [-0.981, 4.642, 13.259], [-7.775, 12.664, 13.316], [-4.425, 8.718, 13.306], [1.173, 6.792, 13.308], [-6.544, 6.562, 13.335], [-1.623, 7.698, 13.334], [-9.897, 10.525, 13.377], [1.791, 3.679, 13.384], [-0.351, 1.555, 13.39], [-8.37, 15.741, 13.422], [-10.493, 13.586, 13.425], [-4.986, 11.758, 13.44], [-7.174, 9.608, 13.451], [-3.806, 5.62, 13.424], [-2.733, 9.103, 14.384], [0.671, 5.056, 14.391], [0.035, 8.14, 14.399], [-2.103, 6.007, 14.408], [-1.482, 2.907, 14.42], [-6.12, 13.116, 14.474], [-5.497, 10.031, 14.482], [-11.024, 11.847, 14.495], [1.31, 1.969, 14.473], [3.457, 4.124, 14.481], [-7.659, 7.858, 14.499], [-8.281, 10.949, 14.522], [-4.9, 6.958, 14.507], [-8.868, 14.003, 14.538], [-2.614, 4.247, 15.72], [-0.452, 6.407, 15.725], [-7.224, 14.427, 15.787], [2.32, 5.479, 15.741], [-1.088, 9.5, 15.745], [-3.235, 7.359, 15.745], [0.157, 3.326, 15.748], [-3.842, 10.427, 15.775], [-6.627, 11.369, 15.795], [-12.17, 13.187, 15.78], [-9.389, 12.276, 15.8], [-6.004, 8.272, 15.783], [-8.79, 9.192, 15.806], [-10.01, 15.356, 15.794], [1.196, 6.826, 17.03], [-0.965, 4.666, 17.031], [-3.74, 5.594, 17.036], [-6.515, 6.522, 17.072], [-1.578, 7.753, 17.039], [-4.351, 8.683, 17.069], [-7.131, 9.609, 17.094], [-9.902, 10.528, 17.107], [-4.968, 11.765, 17.092], [-7.742, 12.69, 17.105], [-10.522, 13.61, 17.095], [-0.346, 1.579, 17.055], [-8.359, 15.769, 17.092], [1.812, 3.739, 17.06], [0.082, 8.177, 18.144], [-2.08, 6.016, 18.145], [-4.852, 6.939, 18.172], [-7.628, 7.869, 18.198], [-2.692, 9.101, 18.171], [-5.469, 10.029, 18.194], [-8.244, 10.953, 18.213], [-11.024, 11.878, 18.206], [-6.086, 13.112, 18.213], [-8.864, 14.038, 18.207], [1.309, 2.005, 18.182], [-1.466, 2.931, 18.15], [3.47, 4.166, 18.18], [0.693, 5.093, 18.153], [-2.561, 4.302, 20.186], [-0.396, 6.473, 20.185], [-3.178, 7.398, 20.2], [-5.954, 8.33, 20.228], [-1.012, 9.551, 20.201], [-3.803, 10.485, 20.229], [-6.568, 11.404, 20.25], [-9.34, 12.326, 20.25], [-8.729, 9.247, 20.25], [-7.184, 14.487, 20.251], [-9.953, 15.409, 20.228], [0.221, 3.376, 20.197], [-12.118, 13.246, 20.228], [2.387, 5.54, 20.197], [0.074, 8.178, 22.219], [-2.087, 6.022, 22.208], [-4.869, 6.949, 22.239], [-7.644, 7.876, 22.279], [-2.709, 9.108, 22.242], [-5.485, 10.032, 22.282], [-8.255, 10.954, 22.296], [-11.024, 11.88, 22.289], [-6.096, 13.115, 22.298], [-8.865, 14.037, 22.289], [1.319, 2.002, 22.25], [-1.459, 2.93, 22.221], [3.48, 4.162, 22.254], [0.701, 5.09, 22.215], [1.201, 6.827, 23.321], [-0.961, 4.67, 23.315], [-3.742, 5.598, 23.328], [-6.522, 6.523, 23.366], [-1.586, 7.756, 23.328], [-4.362, 8.677, 23.369], [-7.138, 9.605, 23.408], [-9.912, 10.533, 23.414], [-4.977, 11.763, 23.401], [-7.751, 12.692, 23.416], [-10.527, 13.62, 23.395], [-0.342, 1.584, 23.352], [-8.364, 15.776, 23.396], [1.818, 3.747, 23.351]]}, "structure_relaxed_in_r2scan": {"lattice_angstrom": [[4.319, 4.319, 0.0], [-12.957, 12.957, 0.0], [-0.924, -2.324, 38.995]], "species": ["Ti", "Ti", "Ti", "Ti", "Ti", "Ti", "Ti", "Ti", "Ti", "Ti", "Ti", "Ti", "Ti", "Ti", "C", "C", "C", "C", "C", "C", "C", "C", "C", "C", "C", "C", "C", "C", "Ti", "Ti", "Ti", "Ti", "Ti", "Ti", "Ti", "Ti", "Ti", "Ti", "Ti", "Ti", "Ti", "Ti", "As", "As", "As", "As", "As", "As", "As", "In", "In", "In", "In", "In", "In", "In", "As", "As", "As", "As", "As", "As", "In", "In", "In", "In", "In", "In", "As", "As", "As", "As", "As", "As", "In", "In", "In", "In", "In", "In", "As", "As", "As", "As", "As", "As", "In", "In", "In", "In", "In", "In", "As", "As", "As", "As", "As", "As", "In", "In", "In", "In", "In", "In", "As", "As", "As", "As", "As", "As", "In", "In", "In", "In", "In", "In", "As", "As", "As", "As", "As", "As", "In", "In", "In", "Ti", "In", "In", "In", "In", "As", "As", "As", "As", "As", "As", "Ti", "Ti", "Ti", "Ti", "Ti", "Ti", "Ti", "Ti", "Ti", "Ti", "Ti", "Ti", "Ti", "Ti", "C", "C", "C", "C", "C", "C", "C", "C", "C", "C", "C", "C", "C", "C", "Ti", "Ti", "Ti", "Ti", "Ti", "Ti", "Ti", "Ti", "Ti", "Ti", "Ti", "Ti", "Ti", "Ti", "C", "C", "C", "C", "C", "C", "C", "C", "C", "C", "C", "C", "C", "C", "Ti", "Ti", "Ti", "Ti", "Ti", "Ti", "Ti", "Ti", "Ti", "Ti", "Ti", "Ti", "Ti", "Ti", "Si", "Si", "Si", "Si", "Si", "Si", "Si", "Si", "Si", "Si", "Si", "Si", "Si", "Si", "Ti", "Ti", "Ti", "Ti", "Ti", "Ti", "Ti", "Ti", "Ti", "Ti", "Ti", "Ti", "Ti", "Ti", "C", "C", "C", "C", "C", "C", "C", "C", "C", "C", "C", "C", "C", "C"], "cartesian_positions_angstrom": [[-3.85, 4.416, -14.337], [-1.701, 6.574, -14.343], [-1.076, 3.503, -14.337], [-2.313, 9.655, -14.327], [-4.468, 7.496, -14.326], [1.08, 5.654, -14.341], [-0.464, 0.408, -14.347], [-5.71, 13.67, -14.316], [-7.243, 8.412, -14.324], [1.693, 2.578, -14.336], [-5.082, 10.57, -14.326], [-7.871, 11.51, -14.311], [-10.633, 12.441, -14.301], [-8.472, 14.604, -14.312], [-3.343, 6.167, -13.033], [-2.723, 3.081, -13.051], [2.2, 4.295, -13.071], [-1.181, 8.312, -13.018], [-7.348, 13.259, -13.015], [-0.57, 5.249, -13.023], [-6.107, 7.078, -12.998], [-4.575, 12.331, -13.0], [-6.748, 10.139, -13.015], [-3.945, 9.248, -13.022], [-7.972, 16.374, -12.998], [-10.132, 14.191, -12.979], [0.041, 2.189, -12.998], [-9.512, 11.134, -12.929], [-2.24, 4.832, -11.944], [-5.001, 5.712, -11.931], [-6.24, 11.882, -11.972], [-11.799, 13.758, -11.965], [-9.656, 15.958, -11.972], [-8.398, 9.7, -11.932], [-2.843, 7.892, -11.933], [-0.08, 6.986, -11.959], [-1.626, 1.754, -11.968], [-5.601, 8.821, -11.929], [0.541, 3.914, -11.914], [-6.854, 15.011, -11.885], [-3.424, 10.97, -11.906], [-8.982, 12.888, -11.872], [-7.169, 8.648, -9.923], [-10.818, 12.532, -9.947], [-1.598, 6.394, -9.982], [2.304, 4.266, -9.953], [-6.464, 13.282, -9.883], [-2.359, 9.57, -9.891], [-1.386, 3.265, -9.97], [-4.368, 7.316, -9.433], [-5.04, 10.562, -9.56], [-4.061, 4.102, -9.101], [-12.875, 13.023, -8.345], [-8.725, 13.232, -8.527], [0.245, 4.382, -8.22], [-4.537, 13.307, -7.927], [-8.64, 11.219, -6.752], [-8.649, 15.207, -6.838], [-4.296, 6.214, -7.012], [-4.432, 10.867, -6.951], [0.054, 2.17, -6.808], [0.068, 6.632, -6.928], [-2.16, 10.797, -5.344], [-6.478, 10.797, -5.344], [2.16, 6.478, -5.344], [-2.16, 6.478, -5.344], [-10.797, 10.797, -5.344], [2.16, 2.16, -5.344], [-6.478, 8.638, -3.818], [-6.478, 12.957, -3.818], [-2.16, 4.319, -3.818], [-2.16, 8.638, -3.818], [-10.797, 12.957, -3.818], [2.16, 4.319, -3.818], [0.0, 8.638, -2.29], [-4.319, 8.638, -2.29], [-8.638, 17.276, -2.29], [0.0, 4.319, -2.29], [-4.319, 12.957, -2.29], [-8.638, 12.957, -2.29], [-4.319, 6.478, -0.764], [-4.319, 10.797, -0.764], [0.0, 2.16, -0.764], [0.0, 6.478, -0.764], [-8.638, 10.797, -0.764], [-8.638, 15.116, -0.764], [2.16, 6.478, 0.764], [-2.16, 6.478, 0.764], [-10.797, 10.797, 0.764], [2.16, 2.16, 0.764], [-2.16, 10.797, 0.764], [-6.478, 10.797, 0.764], [-2.16, 4.319, 2.29], [-2.16, 8.638, 2.29], [-10.797, 12.957, 2.29], [2.16, 4.319, 2.29], [-6.478, 8.638, 2.29], [-6.478, 12.957, 2.29], [-8.638, 17.276, 3.818], [0.0, 4.319, 3.818], [-4.319, 12.957, 3.818], [-8.638, 12.957, 3.818], [0.0, 8.638, 3.818], [-4.319, 8.638, 3.818], [0.0, 2.16, 5.344], [0.0, 6.478, 5.344], [-8.638, 10.797, 5.344], [-8.638, 15.116, 5.344], [-4.319, 6.478, 5.344], [-4.319, 10.797, 5.344], [-10.802, 10.728, 6.851], [2.159, 2.151, 6.969], [-2.149, 10.707, 6.897], [-6.461, 10.713, 6.86], [2.157, 6.582, 6.856], [-2.185, 6.693, 6.858], [-6.199, 12.903, 8.356], [-2.49, 4.438, 8.336], [-1.752, 8.663, 8.511], [-6.612, 8.597, 8.397], [-11.002, 12.811, 8.445], [2.332, 4.467, 8.418], [-8.562, 12.684, 9.391], [-0.112, 4.657, 9.322], [-4.138, 8.647, 9.425], [-6.785, 8.245, 10.921], [-2.995, 4.283, 10.956], [-5.748, 13.064, 11.001], [2.786, 4.862, 11.023], [-11.494, 12.4, 11.057], [-8.048, 10.66, 11.26], [-0.572, 6.539, 11.29], [-3.98, 10.596, 11.351], [-4.698, 6.771, 11.372], [-9.155, 14.362, 11.395], [0.258, 3.019, 11.395], [-0.983, 4.633, 13.302], [-7.77, 12.668, 13.352], [-4.419, 8.706, 13.319], [1.163, 6.784, 13.331], [-6.547, 6.556, 13.339], [-1.636, 7.702, 13.329], [-9.901, 10.542, 13.391], [1.782, 3.686, 13.41], [-0.36, 1.553, 13.39], [-8.372, 15.75, 13.43], [-10.495, 13.586, 13.453], [-4.991, 11.765, 13.444], [-7.166, 9.601, 13.455], [-3.802, 5.614, 13.418], [-2.737, 9.106, 14.397], [0.66, 5.059, 14.42], [0.028, 8.139, 14.394], [-2.11, 6.008, 14.411], [-1.487, 2.903, 14.424], [-6.117, 13.127, 14.473], [-5.495, 10.038, 14.475], [-11.034, 11.854, 14.499], [1.299, 1.968, 14.466], [3.453, 4.123, 14.478], [-7.666, 7.865, 14.502], [-8.277, 10.96, 14.521], [-4.894, 6.944, 14.505], [-8.87, 14.012, 14.536], [-2.623, 4.243, 15.739], [-0.464, 6.4, 15.736], [-7.232, 14.429, 15.792], [2.312, 5.478, 15.753], [-1.093, 9.503, 15.751], [-3.242, 7.349, 15.751], [0.144, 3.325, 15.758], [-3.843, 10.423, 15.778], [-6.627, 11.358, 15.805], [-12.179, 13.188, 15.79], [-9.391, 12.274, 15.808], [-6.002, 8.264, 15.785], [-8.791, 9.197, 15.812], [-10.014, 15.351, 15.801], [1.182, 6.818, 17.019], [-0.977, 4.663, 17.016], [-3.749, 5.587, 17.027], [-6.517, 6.511, 17.05], [-1.587, 7.748, 17.017], [-4.356, 8.674, 17.049], [-7.134, 9.601, 17.078], [-9.908, 10.53, 17.084], [-4.972, 11.76, 17.075], [-7.749, 12.685, 17.083], [-10.532, 13.609, 17.082], [-0.358, 1.576, 17.042], [-8.372, 15.767, 17.077], [1.798, 3.734, 17.049], [0.068, 8.165, 18.136], [-2.09, 6.005, 18.137], [-4.858, 6.925, 18.168], [-7.632, 7.856, 18.177], [-2.695, 9.086, 18.157], [-5.472, 10.012, 18.174], [-8.253, 10.947, 18.2], [-11.036, 11.869, 18.185], [-6.094, 13.103, 18.19], [-8.872, 14.03, 18.191], [1.292, 1.998, 18.168], [-1.484, 2.926, 18.136], [3.454, 4.159, 18.162], [0.675, 5.085, 18.144], [-2.581, 4.284, 20.197], [-0.41, 6.466, 20.204], [-3.15, 7.372, 20.207], [-5.945, 8.283, 20.233], [-1.033, 9.498, 20.217], [-3.784, 10.447, 20.231], [-6.561, 11.389, 20.241], [-9.352, 12.309, 20.246], [-8.746, 9.218, 20.237], [-7.165, 14.462, 20.24], [-9.954, 15.394, 20.225], [0.188, 3.366, 20.211], [-12.14, 13.22, 20.231], [2.385, 5.527, 20.207], [0.068, 8.168, 22.27], [-2.09, 6.006, 22.269], [-4.866, 6.926, 22.271], [-7.647, 7.855, 22.286], [-2.709, 9.085, 22.279], [-5.485, 10.012, 22.289], [-8.26, 10.947, 22.295], [-11.028, 11.867, 22.29], [-6.098, 13.103, 22.302], [-8.867, 14.028, 22.286], [1.304, 1.996, 22.257], [-1.474, 2.921, 22.266], [3.468, 4.152, 22.272], [0.691, 5.087, 22.261], [1.189, 6.824, 23.38], [-0.968, 4.666, 23.372], [-3.746, 5.585, 23.385], [-6.52, 6.508, 23.393], [-1.585, 7.745, 23.387], [-4.363, 8.665, 23.396], [-7.14, 9.595, 23.405], [-9.913, 10.526, 23.416], [-4.978, 11.756, 23.411], [-7.753, 12.686, 23.416], [-10.53, 13.614, 23.39], [-0.352, 1.581, 23.379], [-8.371, 15.773, 23.394], [1.804, 3.74, 23.38]]}}], "notes_on_the_results": {"notes": ["in cells 1 and 2 the two interfaces together are rich in the semiconductor's anions, as the search could choose among a face's endings and add atoms; a real contact with fewer to draw on could have another barrier", "at electron barriers under 0.11 eV the Fermi level is inside r²SCAN's own conduction band, whose electrons may hold the barrier up", "a negative interface energy may mean that the two crystals gain by reacting, or may come from where a free chemical potential was put in its range. The barrier is that of the arrangements found, and another search could give a different one", "the search could add or remove atoms at the chemical potentials given, as if from a reservoir, and the interface energy includes what that gained; had the two crystals been their only source, with pure elements left over, the same cells would give 1.55 J/m², or less if those elements reacted in turn"]}, "run_times": ["structure search with the learned potential PET-MAD, 3 runs (221 to 349 atoms): 1,918 to 2,246 s each on 16 vCPUs (AMD EPYC).", "r²SCAN relaxation in our DFT code, 2 runs (221 to 248 atoms): 507 to 877 s each on 60 vCPUs (AMD EPYC, Intel Xeon).", "r²SCAN single point in our DFT code (221 atoms): 723 s on 60 vCPUs (Intel Xeon).", "r²SCAN single point in our DFT code (248 atoms): 348 s on 60 vCPUs (Intel Xeon)."]}